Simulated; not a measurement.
{"material": "Ge/Si₀.₄₆₈₇₅Ge₀.₄₀₆₂₅Sn₀.₁₂₅ on Ge(110)", "family": "junctions of silicon, germanium and tin", "design": {"substrate": "Ge", "face": "110", "first": "Ge", "second": "Si0.46875Ge0.40625Sn0.125"}, "junction": "Ge/Si₀.₄₆₈₇₅Ge₀.₄₀₆₂₅Sn₀.₁₂₅ on Ge(110)", "substrate": "Ge", "face": "110", "method": "VASP. Each layer is strained to the substrate's lattice and relaxed in r²SCAN+rVV10. Its band edges are HSE06's, plus the shift that spin–orbit coupling gives the valence edge in r²SCAN. A superlattice of the two, relaxed in r²SCAN, lines them up. An alloy's conduction edge is the centre of its lowest unfolded valley. Its valence edge comes from the centre of its cell's three top levels, split again by the standard three-band formula, with its parents' calculated splitting under this strain and the cell's own strength of spin–orbit coupling.", "check_against_measurements": {"summary": "Against 19 measured junctions on (001), the barrier for holes missed by 0.10 eV on average, which passed narrowly. Most were measured by only one laboratory each, 17 have pure silicon as one side, and only three differ in tin, by up to 10%. The four barriers for electrons all join silicon to alloys with at most 35% germanium, so those in germanium-rich or tin alloys are unchecked, as are junctions of germanium with its tin alloys, the (110) face and the gaps.", "properties": {"barrier for holes": {"bar": "met", "least_change_taken_as_resolved": "0.2 eV"}, "barrier for electrons": {"bar": "missed, with only four measured junctions against the six needed, though those were 0.05 eV off on average", "least_change_taken_as_resolved": "0.2 eV"}}}, "limits": "The atoms are at rest and the interfaces abrupt. Each layer is taken as coherent and uniform, whether or not it could be grown so. This method's gaps are mostly too small, by up to about 0.3 eV in cubic III–V compounds, 0.5 in cubic II–VI ones and 0.9 in ZnO, so it can close a narrow gap that is really open. Against the centre of the top levels in cells of 256 atoms, in r²SCAN without spin–orbit coupling, an alloy's valence edge was mostly within 0.04 eV, but up to 0.12 too low in alloys of very unlike anions, whose highest, partly localised level lay up to 0.18 above it. The small cell also mixes the valleys, so the conduction edge can lie 0.3 eV above the cell's lowest level, and is then uncertain by about 0.1.", "definition": "A barrier is the step in energy that a carrier meets in passing from the first layer into the second, as the mean of the superlattice's two interfaces. For electrons it is the second layer's conduction edge less the first's, and for holes the first layer's valence edge less the second's.", "barriers_eV": {"HSE06": {"electrons": -0.122, "holes": 0.184}, "HSE06 with spin–orbit coupling": {"electrons": -0.122, "holes": 0.194}}, "alignment_as_calculated": "of type II, with electrons in the second layer and holes in the first, whose edges lie 0.59 eV apart, though its smaller barrier is near enough to zero for the method's error to change the type", "first_layer": {"material": "Ge", "cell": "four atoms", "unstrained_a_by_Vegards_law_A": 5.65, "mean_strain_in_plane_percent": 0.0, "strain_along_growth_axis_percent": -0.0, "mean_tensile_stress_in_plane_GPa": -0.1, "mean_bond_lengths_A": {"Ge–Ge": 2.447}, "band_gap_eV": {"HSE06": 0.812, "HSE06 with spin–orbit coupling": 0.716}, "HSE06_valleys_above_conduction_edge_eV": {"L": [-0.0, -0.0, 0.0, 0.0], "Γ": [0.09], "Δ": [0.24, 0.24, 0.24], "X": [0.44, 0.44, 0.44]}, "r2SCAN_splitting_of_top_two_valence_bands_eV": 0.0, "structure_before_relaxing": {"cell_A": [[3.995, 0.0, 0.0], [0.0, 5.65, 0.0], [0.0, 0.0, 3.995]], "symbols": ["Ge", "Ge", "Ge", "Ge"], "positions_A": [[0.0, 0.0, 0.999], [0.0, 1.412, 2.996], [1.998, 2.825, 2.996], [1.998, 4.238, 0.999]]}, "structure_after_relaxing": {"cell_A": [[3.995, 0.0, 0.0], [0.0, 5.65, 0.0], [0.0, 0.0, 3.995]], "symbols": ["Ge", "Ge", "Ge", "Ge"], "positions_A": [[0.0, 0.0, 0.999], [0.0, 1.412, 2.996], [1.998, 2.825, 2.996], [1.998, 4.238, 0.999]]}}, "second_layer": {"material": "Si0.46875Ge0.40625Sn0.125", "cell": "one special quasirandom structure of 32 atoms", "unstrained_a_by_Vegards_law_A": 5.658, "mean_strain_in_plane_percent": -0.14, "strain_along_growth_axis_percent": -0.14, "mean_tensile_stress_in_plane_GPa": -0.1, "mean_bond_lengths_A": {"Ge–Ge": 2.457, "Ge–Sn": 2.577, "Si–Ge": 2.413, "Si–Si": 2.373, "Si–Sn": 2.556, "Sn–Sn": 2.699}, "band_gap_eV": {"HSE06": 0.874, "HSE06 with spin–orbit coupling": 0.789}, "HSE06_valleys_above_conduction_edge_eV": {"Δ": [0.08, 0.1, 0.0], "X": [0.15, 0.16, 0.04], "L": [0.31, 0.32, 0.3, 0.34], "Γ": [1.01]}, "splitting_of_top_two_valence_bands_from_its_parents_under_this_strain_eV": 0.013, "small_cells_own_highest_level_above_the_valence_edge_eV": 0.049, "structure_before_relaxing": {"cell_A": [[7.99, 0.0, 0.0], [0.0, 11.3, 0.0], [0.0, 0.0, 8.008]], "symbols": ["Si", "Si", "Ge", "Si", "Ge", "Si", "Ge", "Ge", "Ge", "Si", "Ge", "Ge", "Ge", "Si", "Si", "Si", "Si", "Sn", "Ge", "Ge", "Si", "Si", "Sn", "Sn", "Si", "Ge", "Si", "Si", "Ge", "Ge", "Si", "Sn"], "positions_A": [[0.0, 0.0, 1.001], [0.0, 1.412, 3.003], [1.998, 2.825, 3.003], [1.998, 4.238, 1.001], [0.0, 0.0, 5.005], [0.0, 1.412, 7.007], [1.998, 2.825, 7.007], [1.998, 4.238, 5.005], [0.0, 5.65, 1.001], [0.0, 7.062, 3.003], [1.998, 8.475, 3.003], [1.998, 9.888, 1.001], [0.0, 5.65, 5.005], [0.0, 7.062, 7.007], [1.998, 8.475, 7.007], [1.998, 9.888, 5.005], [3.995, 0.0, 1.001], [3.995, 1.412, 3.003], [5.993, 2.825, 3.003], [5.993, 4.238, 1.001], [3.995, 0.0, 5.005], [3.995, 1.412, 7.007], [5.993, 2.825, 7.007], [5.993, 4.238, 5.005], [3.995, 5.65, 1.001], [3.995, 7.062, 3.003], [5.993, 8.475, 3.003], [5.993, 9.888, 1.001], [3.995, 5.65, 5.005], [3.995, 7.062, 7.007], [5.993, 8.475, 7.007], [5.993, 9.888, 5.005]]}, "structure_after_relaxing": {"cell_A": [[7.99, 0.0, 0.0], [0.0, 11.3, 0.0], [0.0, 0.0, 7.99]], "symbols": ["Si", "Si", "Ge", "Si", "Ge", "Si", "Ge", "Ge", "Ge", "Si", "Ge", "Ge", "Ge", "Si", "Si", "Si", "Si", "Sn", "Ge", "Ge", "Si", "Si", "Sn", "Sn", "Si", "Ge", "Si", "Si", "Ge", "Ge", "Si", "Sn"], "positions_A": [[0.016, -0.041, 0.999], [0.052, 1.393, 2.923], [1.898, 2.92, 2.946], [2.003, 4.281, 0.987], [0.129, 0.068, 4.975], [0.118, 1.31, 7.047], [1.993, 2.809, 7.055], [1.967, 4.266, 5.016], [0.063, 5.712, 0.99], [0.018, 7.125, 2.961], [1.972, 8.519, 3.001], [1.976, 9.866, 0.973], [0.093, 5.841, 5.004], [0.031, 7.126, 7.03], [1.955, 8.493, 6.996], [1.988, 9.845, 5.026], [3.995, -0.156, 0.902], [3.966, 1.358, 2.968], [6.116, 2.794, 2.897], [5.991, 4.349, 1.046], [3.852, -0.053, 5.103], [3.859, 1.268, 7.033], [5.975, 2.676, 7.078], [6.026, 4.319, 4.937], [3.942, 5.642, 1.011], [3.968, 7.096, 2.932], [6.01, 8.422, 2.869], [6.023, 9.859, 0.974], [3.905, 5.756, 4.985], [3.96, 7.096, 7.057], [6.031, 8.393, 7.115], [5.992, 9.849, 5.011]]}}, "superlattice_before_relaxing": {"cell_A": [[7.99, 0.0, 0.0], [0.0, 11.3, 0.0], [0.0, 0.0, 31.961]], "symbols": ["Ge", "Ge", "Ge", "Ge", "Ge", "Ge", "Ge", "Ge", "Ge", "Ge", "Ge", "Ge", "Ge", "Ge", "Ge", "Ge", "Ge", "Ge", "Ge", "Ge", "Ge", "Ge", "Ge", "Ge", "Ge", "Ge", "Ge", "Ge", "Ge", "Ge", "Ge", "Ge", "Ge", "Ge", "Ge", "Ge", "Ge", "Ge", "Ge", "Ge", "Ge", "Ge", "Ge", "Ge", "Ge", "Ge", "Ge", "Ge", "Ge", "Ge", "Ge", "Ge", "Ge", "Ge", "Ge", "Ge", "Ge", "Ge", "Ge", "Ge", "Ge", "Ge", "Ge", "Ge", "Si", "Si", "Ge", "Si", "Ge", "Si", "Ge", "Ge", "Ge", "Si", "Ge", "Ge", "Ge", "Si", "Si", "Si", "Si", "Sn", "Ge", "Ge", "Si", "Si", "Sn", "Sn", "Si", "Ge", "Si", "Si", "Ge", "Ge", "Si", "Sn", "Si", "Si", "Ge", "Si", "Ge", "Si", "Ge", "Ge", "Ge", "Si", "Ge", "Ge", "Ge", "Si", "Si", "Si", "Si", "Sn", "Ge", "Ge", "Si", "Si", "Sn", "Sn", "Si", "Ge", "Si", "Si", "Ge", "Ge", "Si", "Sn"], "positions_A": [[7.99, 0.0, 0.999], [7.99, 1.412, 2.996], [1.998, 2.825, 2.996], [1.998, 4.238, 0.999], [7.99, 0.0, 4.994], [7.99, 1.412, 6.992], [1.998, 2.825, 6.992], [1.998, 4.238, 4.994], [7.99, 0.0, 8.989], [7.99, 1.412, 10.987], [1.998, 2.825, 10.987], [1.998, 4.238, 8.989], [7.99, 0.0, 12.984], [7.99, 1.412, 14.982], [1.998, 2.825, 14.982], [1.998, 4.238, 12.984], [7.99, 5.65, 0.999], [7.99, 7.062, 2.996], [1.998, 8.475, 2.996], [1.998, 9.888, 0.999], [7.99, 5.65, 4.994], [7.99, 7.062, 6.992], [1.998, 8.475, 6.992], [1.998, 9.888, 4.994], [7.99, 5.65, 8.989], [7.99, 7.062, 10.987], [1.998, 8.475, 10.987], [1.998, 9.888, 8.989], [7.99, 5.65, 12.984], [7.99, 7.062, 14.982], [1.998, 8.475, 14.982], [1.998, 9.888, 12.984], [3.995, 0.0, 0.999], [3.995, 1.412, 2.996], [5.993, 2.825, 2.996], [5.993, 4.238, 0.999], [3.995, 0.0, 4.994], [3.995, 1.412, 6.992], [5.993, 2.825, 6.992], [5.993, 4.238, 4.994], [3.995, 0.0, 8.989], [3.995, 1.412, 10.987], [5.993, 2.825, 10.987], [5.993, 4.238, 8.989], [3.995, 0.0, 12.984], [3.995, 1.412, 14.982], [5.993, 2.825, 14.982], [5.993, 4.238, 12.984], [3.995, 5.65, 0.999], [3.995, 7.062, 2.996], [5.993, 8.475, 2.996], [5.993, 9.888, 0.999], [3.995, 5.65, 4.994], [3.995, 7.062, 6.992], [5.993, 8.475, 6.992], [5.993, 9.888, 4.994], [3.995, 5.65, 8.989], [3.995, 7.062, 10.987], [5.993, 8.475, 10.987], [5.993, 9.888, 8.989], [3.995, 5.65, 12.984], [3.995, 7.062, 14.982], [5.993, 8.475, 14.982], [5.993, 9.888, 12.984], [0.016, 11.259, 16.979], [0.052, 1.393, 18.904], [1.898, 2.92, 18.927], [2.003, 4.281, 16.967], [0.129, 0.068, 20.955], [0.118, 1.31, 23.028], [1.993, 2.809, 23.036], [1.967, 4.266, 20.996], [0.063, 5.712, 16.971], [0.018, 7.125, 18.941], [1.972, 8.519, 18.981], [1.976, 9.866, 16.953], [0.093, 5.841, 20.985], [0.031, 7.126, 23.01], [1.955, 8.493, 22.976], [1.988, 9.845, 21.006], [3.995, 11.144, 16.882], [3.966, 1.358, 18.949], [6.116, 2.794, 18.877], [5.991, 4.349, 17.026], [3.852, 11.247, 21.084], [3.859, 1.268, 23.013], [5.975, 2.676, 23.058], [6.026, 4.319, 20.918], [3.942, 5.642, 16.992], [3.968, 7.096, 18.913], [6.01, 8.422, 18.849], [6.023, 9.859, 16.955], [3.905, 5.756, 20.966], [3.96, 7.096, 23.037], [6.031, 8.393, 23.096], [5.992, 9.849, 20.991], [0.016, 11.259, 24.97], [0.052, 1.393, 26.894], [1.898, 2.92, 26.917], [2.003, 4.281, 24.958], [0.129, 0.068, 28.946], [0.118, 1.31, 31.018], [1.993, 2.809, 31.026], [1.967, 4.266, 28.987], [0.063, 5.712, 24.961], [0.018, 7.125, 26.932], [1.972, 8.519, 26.971], [1.976, 9.866, 24.944], [0.093, 5.841, 28.975], [0.031, 7.126, 31.001], [1.955, 8.493, 30.967], [1.988, 9.845, 28.996], [3.995, 11.144, 24.873], [3.966, 1.358, 26.939], [6.116, 2.794, 26.868], [5.991, 4.349, 25.016], [3.852, 11.247, 29.074], [3.859, 1.268, 31.004], [5.975, 2.676, 31.049], [6.026, 4.319, 28.908], [3.942, 5.642, 24.982], [3.968, 7.096, 26.903], [6.01, 8.422, 26.84], [6.023, 9.859, 24.945], [3.905, 5.756, 28.956], [3.96, 7.096, 31.028], [6.031, 8.393, 31.086], [5.992, 9.849, 28.982]]}, "superlattice_after_relaxing": {"cell_A": [[7.99, 0.0, 0.0], [0.0, 11.3, 0.0], [0.0, 0.0, 31.961]], "symbols": ["Ge", "Ge", "Ge", "Ge", "Ge", "Ge", "Ge", "Ge", "Ge", "Ge", "Ge", "Ge", "Ge", "Ge", "Ge", "Ge", "Ge", "Ge", "Ge", "Ge", "Ge", "Ge", "Ge", "Ge", "Ge", "Ge", "Ge", "Ge", "Ge", "Ge", "Ge", "Ge", "Ge", "Ge", "Ge", "Ge", "Ge", "Ge", "Ge", "Ge", "Ge", "Ge", "Ge", "Ge", "Ge", "Ge", "Ge", "Ge", "Ge", "Ge", "Ge", "Ge", "Ge", "Ge", "Ge", "Ge", "Ge", "Ge", "Ge", "Ge", "Ge", "Ge", "Ge", "Ge", "Si", "Si", "Ge", "Si", "Ge", "Si", "Ge", "Ge", "Ge", "Si", "Ge", "Ge", "Ge", "Si", "Si", "Si", "Si", "Sn", "Ge", "Ge", "Si", "Si", "Sn", "Sn", "Si", "Ge", "Si", "Si", "Ge", "Ge", "Si", "Sn", "Si", "Si", "Ge", "Si", "Ge", "Si", "Ge", "Ge", "Ge", "Si", "Ge", "Ge", "Ge", "Si", "Si", "Si", "Si", "Sn", "Ge", "Ge", "Si", "Si", "Sn", "Sn", "Si", "Ge", "Si", "Si", "Ge", "Ge", "Si", "Sn"], "positions_A": [[8.02, -0.036, 0.961], [7.977, 1.401, 2.967], [1.991, 2.808, 2.997], [1.992, 4.222, 0.999], [7.98, 0.003, 4.988], [7.988, 1.402, 7.004], [1.995, 2.818, 7.006], [1.992, 4.224, 4.999], [7.992, -0.012, 9.009], [7.995, 1.4, 11.017], [2.001, 2.819, 11.012], [1.996, 4.231, 9.009], [7.999, -0.003, 13.032], [7.987, 1.4, 15.056], [2.007, 2.821, 15.06], [2.009, 4.214, 13.03], [8.014, 5.677, 0.969], [7.983, 7.054, 2.998], [1.987, 8.454, 3.024], [1.991, 9.823, 1.009], [7.981, 5.635, 4.996], [7.99, 7.054, 6.992], [1.994, 8.473, 6.993], [1.991, 9.895, 4.998], [7.992, 5.648, 8.998], [7.996, 7.049, 11.007], [1.999, 8.469, 11.002], [1.996, 9.872, 8.999], [7.995, 5.627, 13.003], [7.989, 7.065, 14.982], [1.999, 8.454, 14.986], [2.01, 9.882, 12.999], [3.954, -0.036, 0.992], [3.997, 1.404, 2.983], [5.989, 2.838, 3.046], [5.985, 4.31, 1.109], [3.995, 0.001, 4.992], [3.991, 1.401, 7.0], [5.989, 2.811, 7.031], [5.988, 4.218, 5.048], [3.993, -0.016, 8.995], [3.996, 1.405, 10.987], [5.996, 2.813, 10.988], [5.994, 4.234, 9.008], [3.998, 0.009, 12.991], [4.013, 1.386, 15.018], [5.998, 2.828, 14.966], [5.992, 4.221, 12.973], [3.959, 5.672, 0.996], [3.988, 7.061, 3.01], [5.988, 8.482, 2.997], [5.988, 9.869, 0.972], [3.995, 5.636, 5.004], [3.989, 7.054, 7.002], [5.991, 8.466, 7.001], [5.988, 9.881, 5.003], [3.994, 5.646, 9.01], [3.995, 7.054, 11.016], [5.997, 8.466, 11.012], [5.994, 9.872, 9.006], [4.002, 5.646, 13.023], [4.01, 7.043, 15.045], [6.007, 8.492, 15.02], [5.992, 9.887, 13.008], [-0.01, 11.292, 17.015], [0.062, 1.398, 18.929], [1.899, 2.935, 18.927], [2.006, 4.296, 16.968], [0.138, 0.067, 20.964], [0.119, 1.322, 23.018], [1.995, 2.818, 23.024], [1.967, 4.279, 20.991], [0.038, 5.686, 16.999], [0.022, 7.135, 18.938], [1.98, 8.542, 18.953], [1.984, 9.925, 16.937], [0.097, 5.856, 20.981], [0.029, 7.134, 23.008], [1.957, 8.495, 22.972], [1.991, 9.839, 21.002], [4.032, 11.183, 16.891], [3.957, 1.364, 18.969], [6.116, 2.773, 18.819], [5.997, 4.279, 16.922], [3.849, 11.245, 21.093], [3.863, 1.281, 23.01], [5.979, 2.696, 23.012], [6.028, 4.334, 20.85], [3.971, 5.622, 16.992], [3.976, 7.099, 18.898], [6.014, 8.421, 18.843], [6.027, 9.886, 16.981], [3.904, 5.77, 20.954], [3.964, 7.104, 23.026], [6.032, 8.404, 23.085], [5.994, 9.857, 20.98], [0.013, 11.271, 24.95], [0.049, 1.402, 26.864], [1.895, 2.924, 26.892], [2.004, 4.289, 24.939], [0.127, 0.07, 28.898], [0.123, 1.323, 30.945], [1.985, 2.816, 30.949], [1.957, 4.289, 28.943], [0.061, 5.715, 24.951], [0.014, 7.138, 26.911], [1.974, 8.524, 26.955], [1.977, 9.88, 24.93], [0.09, 5.864, 28.956], [0.031, 7.124, 30.998], [1.956, 8.509, 30.96], [1.98, 9.849, 28.982], [3.998, 11.16, 24.87], [3.966, 1.364, 26.945], [6.115, 2.805, 26.868], [5.989, 4.349, 24.998], [3.851, 11.238, 29.075], [3.843, 1.299, 30.974], [5.976, 2.674, 31.075], [6.031, 4.327, 28.926], [3.943, 5.647, 24.96], [3.973, 7.104, 26.872], [6.009, 8.434, 26.815], [6.022, 9.874, 24.928], [3.904, 5.758, 28.915], [3.953, 7.117, 30.962], [6.021, 8.381, 31.052], [5.996, 9.852, 28.961]]}, "run_times": ["r²SCAN+rVV10 relaxation of a strained layer in VASP, 2 runs (4 to 32 atoms): 65 to 1,694 s each on 16 vCPUs (AMD EPYC, Intel Xeon).", "r²SCAN and HSE06 levels of a strained layer in VASP, 2 runs (4 to 32 atoms): 246 to 1,448 s each on 16 vCPUs (Intel Xeon).", "r²SCAN levels of a strained layer, without and with spin–orbit coupling, in VASP, 2 runs (4 to 32 atoms): 62 to 743 s each on 16 vCPUs (AMD EPYC, Intel Xeon).", "r²SCAN relaxation of the superlattice in VASP (128 atoms): 1,680 s on 60 vCPUs (Intel Xeon)."]}